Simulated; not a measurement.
{"property": "adsorption energy", "adsorbate": "Ru(EtCp)(dmpd)", "adsorbate_name": "(2,4-dimethylpentadienyl)(ethylcyclopentadienyl)ruthenium", "adsorbate_formula": "C14H20Ru", "surface": "bare W(110)", "series": ["Adsorption of compounds of Ru on bare W(110), changing the ligands", "Adsorption of Ru(EtCp)(dmpd) on the close-packed faces of bare metals, changing the metal", "Adsorption of Ru(EtCp)(dmpd) on the metals, nitrides and oxides that meet in selective deposition, changing the surface"], "definition": "The energy of the slab with one adsorbate, less those of the relaxed clean slab and the free adsorbate, so that a negative one means binding. It has no zero-point, thermal or spin–orbit term.", "method": "Plane-wave PAW DFT, with a dipole correction and Gaussian smearing of 0.2 eV, extrapolated to none. r²SCAN+rVV10 relaxed the slabs at a cutoff of 570 eV with a Γ-centred 3×3 mesh. rev-vdW-DF2 and vdW-DF2 each relaxed the lowest structure and its references again, with no search of its own (so a looser form may be lower in it) and with the slab scaled to its own lattice, at 510 eV (570 for vdW-DF2). The free adsorbate is in a box, at Γ with 0.01 eV of smearing, relaxed from a conformer that the learned potential OrbMol chose. The DFT code's cutoffs are the middle of a smooth edge, and its single points have its search for lower electronic states. The slab's runs have no spin, and that with the adsorbate was tested for a magnetic state.", "slab": "The slab was cut from the bulk crystal, with 4 atomic layers. The lowest 2 are held at the bulk's places. Its cell has 64 W, and one adsorbate on one side, which is 0.88 per nm².", "search": "The learned potential PET-MAD with D3 and another learned potential proposed poses from 240 starts and 48 further moves. DFT took a few steps in 14 trials, and went on to relax 2. The search was for the whole molecule, and didn't look for its reactions, whose products may lie much lower. A further search with PET-MAD, from 80 more starts, let the molecule's ligands slip on its metal, and DFT's trials include its best whole poses. Starts were put in contact, so a barrier may lie between the gas and a structure here.", "known_errors": "Against 16 measured energies of NH₃ and small organic molecules on Cu, Ag, Au and Pt, r²SCAN+rVV10 failed our check. It missed them by 0.22 eV on average (31% of their mean), always binding too strongly, and changes between like cases by 0.22 eV (42%). The other methods' errors in the energies were 11% in rev-vdW-DF2, 34% in vdW-DF2 and 55% in RPBE (4 cases). None of those adsorbates had Ru. Against the RPA on its own structures, on Cu, Ru, Mo and TiN, r²SCAN+rVV10 bound molecules more strongly by 0.42 eV on average (44%, in 38 cases), and atoms and radicals by 0.45 eV (12%, in 17). rev-vdW-DF2 did so by 21% and 13%. In 70 random cases, two searches that were at least as thorough as this one differed by over 0.05 eV in five (by up to 1.2 eV, or about 50%), and in a sixth only one of them found a minimum with the molecule whole. So a lower structure is missed in a few per cent or more. In 25 cases, 1.3 to 2 times the area moved the energy by 0.02 eV on average (1%), and 0.19 at most. On ten metallic faces two more held layers moved CO's and O's energies by 0.06 eV on average (2%), and by 0.13 at most.", "notes": ["A ligand has slipped or loosened, so that 7 of the molecule's 10 Ru–C bonds are still near a normal length."], "doubts": ["Some of these results are doubtful; see the notes after them."], "adsorption_energy_eV": {"r²SCAN+rVV10": -4.55, "rev-vdW-DF2": -3.97, "vdW-DF2": -2.08}, "agreement": "The 3 functionals agree on the sign. They span 2.47 eV, or 54% of r²SCAN+rVV10's value.", "in_r²SCAN+rVV10": {"geometry": {"about": "A bond here is a distance within 0.4 Å of the sum of two covalent radii, or 0.3 Å with H.", "binding": "Its Ru is bonded to 3 W of the surface; 2 of its C are each bonded to 3 W of the surface; 3 of its C are each bonded to 1 W of the surface; 3 of its H are each bonded to 1 W of the surface. Within the adsorbate 3 Ru–C bonds opened.", "bonds_to_the_surface": {"adsorbate Ru (which had bonds to 10 C) to surface W": {"ang": [2.47, 2.76, 2.93], "bond_index_ICOBI": [0.87, 0.49, 0.26]}, "adsorbate C (which had bonds to 1 C, 2 H and 1 Ru) to surface W": {"ang": [2.2, 2.25, 2.39, 2.41, 2.52, 2.54], "bond_index_ICOBI": [0.41, 0.35, 0.26, 0.24, 0.22, 0.23]}, "adsorbate C (which had bonds to 3 C and 1 Ru) to surface W": {"ang": [2.22, 2.56], "bond_index_ICOBI": [0.51, 0.17]}, "adsorbate C (which had bonds to 2 C, 1 H and 1 Ru) to surface W": {"ang": [2.41], "bond_index_ICOBI": [0.28]}, "adsorbate H (which had bonds to 1 C) to surface W": {"ang": [2.03, 2.09, 2.1], "bond_index_ICOBI": [0.09, 0.08, 0.07]}}, "height_of_its_lowest_C_over_the_outermost_W_ang": 1.66, "its_most_changed_bonds_free_and_adsorbed_ang": {"Ru–C": [[2.155, 4.514], [2.165, 3.536], [2.153, 3.29], [2.251, 2.588]], "C–C": [[1.428, 1.515], [1.429, 1.515], [1.427, 1.509], [1.426, 1.452]], "C–H": [[1.078, 1.14], [1.081, 1.136], [1.087, 1.14], [1.087, 1.121]]}, "largest_move_in_the_slab_but_for_H_ang": {"W": 0.11}, "shortest_distance_to_its_periodic_images_ang": 2.85}, "parts_of_the_energy_eV": {"straining_the_slab": 0.35, "straining_the_adsorbate": 9.05, "between_its_periodic_images_without_the_slab": -0.03, "joining_the_two_in_those_shapes": -13.92}, "rVV10's_term_within_the_whole_eV": -1.4, "bader_charges_e": {"net_on_the_adsorbate's_atoms": -1.9, "at_its_closest_bonds_before_and_after": {"adsorbate Ru (which had bonds to 10 C)": [0.73, 0.04], "adsorbate C (which had bonds to 2 C, 1 H and 1 Ru)": [-0.12, -0.31], "adsorbate C (which had bonds to 1 C, 2 H and 1 Ru)": [-0.12, -0.55], "adsorbate H (which had bonds to 1 C)": [0.05, 0.02]}}, "dipole_of_the_free_adsorbate_debye": 1.55, "work_function_clean_and_covered_eV": [4.99, 3.26], "d_band_centre_of_the_clean_site_from_the_fermi_level_eV": {"W": 0.0}, "other_relaxed_structures": [{"binding": "Its Ru is bonded to 3 W of the surface; 3 of its C are each bonded to 2 W of the surface; 1 of its C is bonded to 3 W of the surface; 5 of its H are each bonded to 1 W of the surface. Within the adsorbate 3 Ru–C bonds opened.", "closest_bonds": ["adsorbate Ru (which had bonds to 10 C) to surface W, 2.70 Å", "adsorbate Ru (which had bonds to 10 C) to surface W, 2.78 Å"], "energy_from_the_same_zero_eV": -3.94}], "structure": {"about": "In Å, from the slab's nearest atom, with z along the outward normal.", "cell_ang": [[10.951, 0.0, 0.0], [-3.65, 10.325, 0.0], [0.0, 0.0, 31.0]], "adsorbate": ["Ru -2.08 1.15 1.99", "C -1.11 -0.58 3.18", "C -1.49 0.20 4.29", "C -2.38 -0.28 5.39", "C -2.65 0.74 6.50", "C -0.79 1.44 4.22", "C 0.02 1.44 3.08", "C -0.16 0.17 2.40", "H -1.38 -1.61 2.99", "H -3.33 -0.64 4.97", "H -1.91 -1.17 5.82", "H -3.19 1.61 6.12", "H -1.72 1.08 6.95", "H -3.26 0.29 7.28", "H -0.88 2.25 4.92", "H 0.71 2.22 2.78", "H 0.71 -0.34 1.87", "C -6.57 0.75 1.71", "C -5.22 0.19 2.14", "C -5.31 -1.07 2.98", "C -4.19 1.12 2.72", "C -3.91 2.52 2.46", "C -3.41 3.37 3.61", "C -4.80 3.37 1.58", "H -7.44 0.16 2.08", "H -6.79 1.78 2.06", "H -6.09 -1.75 2.62", "H -5.53 -0.83 4.03", "H -4.36 -1.62 2.95", "H -4.00 0.86 3.76", "H -2.87 2.79 4.35", "H -4.26 3.85 4.11", "H -2.74 4.16 3.25", "H -5.88 3.26 1.88", "H -4.66 4.46 1.90"], "nearest_atoms_of_the_slab": ["W 0.00 0.00 0.00", "W -6.38 2.57 -0.02", "W -4.56 5.10 -0.09", "W -3.59 2.56 -0.08", "W -5.44 -0.05 -0.06", "W -8.19 0.01 -0.09", "W -2.78 -0.08 -0.03", "W -0.91 2.60 -0.04", "W 0.88 -2.62 -0.13", "W -7.35 5.14 -0.10", "W 1.81 2.61 -0.12", "W -7.31 -2.61 -0.14", "W -4.57 -2.63 -0.13", "W -1.85 -2.66 -0.12", "W -1.81 5.14 -0.12"]}}, "as_the_other_functionals_relaxed_it": {"rev-vdW-DF2": {"lattice_longer_by_percent": 0.3, "bond_from_its_Ru_to_W_ang": 2.48}, "vdW-DF2": {"lattice_longer_by_percent": 2.7, "binding": "Its Ru is bonded to 4 W of the surface; 1 of its C is bonded to 2 W of the surface; 3 of its C are each bonded to 1 W of the surface; 1 of its H is bonded to 1 W of the surface. Within the adsorbate 5 Ru–C bonds opened.", "bond_from_its_Ru_to_W_ang": 2.43}}, "orbital_levels_from_the_vacuum_eV": {"about": "An empty level within 1.2 eV of the vacuum is left out.", "r²SCAN+rVV10": {"free_adsorbate": {"highest_filled": -4.58}}}, "notes_on_the_results": {"doubts": ["It counts as whole, but has 3 Ru–C bonds stretched by over 18%, and so has gone part of the way to a reaction."]}, "runs_below": "They are those on the slab with its adsorbate, and any that ran out of memory. The references' had like inputs, and are left out with their warnings. The first steps were stopped after six on purpose, which the DFT code can call a failure.", "run_times": ["run in the DFT code that needed more memory, 2 runs: 68 to 148 s each on 8 vCPUs (AMD EPYC).", "relaxations with a learned potential, and not DFT (99 atoms): 57 s on one shared H100.", "search for poses with the learned potential PET-MAD-S 1.6.0 and D3, 2 runs (99 atoms): 752 to 1,184 s each on 16 vCPUs (AMD EPYC, Intel Xeon).", "r²SCAN+rVV10 first steps from several poses in the DFT code, 4 runs (99 atoms): 889 to 5,797 s each on 8 vCPUs (AMD EPYC, Intel Xeon).", "r²SCAN+rVV10 relaxation, 2 runs (99 atoms): 1,538 to 2,079 s each on 8 vCPUs (AMD EPYC).", "r²SCAN+rVV10 single point (99 atoms): 761 s on 32 vCPUs (Intel Xeon).", "r²SCAN+rVV10 single point (99 atoms): 331 s on 16 vCPUs (AMD EPYC).", "rev-vdW-DF2 relaxation (99 atoms): 1,365 s on 8 vCPUs (Intel Xeon).", "rev-vdW-DF2 single point (99 atoms): 70 s on 16 vCPUs (AMD EPYC).", "vdW-DF2 relaxation (99 atoms): 1,663 s on 16 vCPUs (Intel Xeon).", "vdW-DF2 single point (99 atoms): 151 s on 16 vCPUs (AMD EPYC)."]}